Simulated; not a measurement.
{"formula": "K3Na3VBr8", "space_group": "R-3m", "property": "magnetocrystalline anisotropy and orbital moments", "method": {"name": "r²SCAN with spin–orbit coupling, in the projected form, by second variation", "program": "dft", "known_error": "On insulators with first-row d³ or high-spin d⁵ ions in our tests, it missed the measured anisotropy by up to 0.35 meV per magnetic atom. On eight of those in the DFT code, second variation missed by up to 0.13 meV, which was half of that crystal's measured value, and gave the wrong sign for one with a tiny anisotropy. r²SCAN has no unique form for spins that can tilt. On 60 random magnets with small cells, in the DFT code but with older PAW data and coarser k-meshes, the spin–orbit part in its multicollinear form, which we trust less, differed from the projected form's by a median of 21%, and had the other sign for 6. In the projected form, second variation came within 10% of self-consistent runs for 56 of the 58 of those that had both."}, "notes": ["These values belong to the calculated collinear order, which may well not be the real one, and another order would have others.", "The anisotropy is for 0 K, and includes the dipolar energy. We haven't tested the orbital moments against measurements.", "The remaining notes are on the crystal's structure and ground state.", "In our tests on five chlorides and bromides, the gap in r²SCAN with a U was up to 1.5 eV too narrow.", "r²SCAN+U+rVV10 can choose the wrong magnetic order, or give one to a crystal that really has none."], "caution": "Some of these results are doubtful; see the notes after them.", "structure": {"cell": {"a": 8.487, "c": 22.265}, "sites": [["K", "9d", 0.5, 0, 0.5], ["Na", "9e", 0.5, 0, 0], ["V", "3a", 0, 0, 0], ["Br", "6c", 0, 0, 0.2595], ["Br", "18h", 0.1524, 0.8476, 0.0679]], "relaxed_in": "r²SCAN+U+rVV10 (U = 1 eV on V)", "starting_structure": "a calculated one from the Alexandria database"}, "values": {"anisotropy_constant_MJ_per_m3": 0.0035, "anisotropy_energy_meV_per_magnetic_atom": 0.01, "easy_axis": "c", "direction_is_clear_of_the_known_error": false, "spin_magnetisation_T": 0.08, "orbital_moments_μB": {"spins along c": {"V": -0.008}, "spins along a": {"V": -0.009}}}, "ground_state": {"method": "r²SCAN+U+rVV10", "program": "dft", "energy_above_hull_meV_per_atom": 27, "magnetic_order": "ferromagnetic", "kind_of_order_is_decided_in_this_method": false}, "notes_on_the_results": {"notes": ["Spin–orbit coupling is added to the collinear state by second variation. In r²SCAN the spin moments within atomic spheres are V 2.62 μB. This calculation leaves out the U, so its moments and gap differ from the ground state's. Without spin–orbit coupling, and on a rough k-mesh, the gap is about 2.6 eV.", "The easy axis comes out as c. Spins at right angles to it, along a, cost 0.0101 meV per magnetic atom more, so K = 0.0035 MJ/m³. K is less than semilocal functionals usually miss by in an insulator, so which direction is easier isn't settled.", "In meV per magnetic atom, the energy along a less that along c is made of +0.0105 from spin–orbit coupling in second variation and −0.0004 from the dipolar fields between the atoms (without a sample's shape). Half the change in each element's spin–orbit energy is K −0.0001, Na +0.0000, V +0.0070, Br +0.0035. That splits what two elements cause together equally between them, and would add up to the first part if second order were exact.", "Orbital moments are means over a site's atoms, projected on orthogonalised (Löwdin) atomic orbitals, in second variation, and positive where parallel to the atom's spin.", "The anisotropy field 2|K|/M would be 0.116 T and the hardness 0.88, but no field, magnetic hardness or energy product is given as a value, since K's sign isn't settled.", "The dipolar part is summed over the spin density of the run without spin–orbit coupling. It leaves out each atom's field on itself, taking an atom to be all the points that lie nearest to it. With touching spheres as the atoms, it would be +0.0002 meV per magnetic atom, in place of −0.0004.", "In its projected form, r²SCAN sees the spin density only along the direction that is being tested, so a tilt of the spins away from that direction has no exchange field.", "The finest k-mesh has 200 points, with a smearing of 0.05 eV. The directions are compared by their free energies at that smearing. The PAW data and the cutoff, of 429 eV, are the defaults of the DFT code.", "The remaining notes are on the crystal's structure and ground state.", "The magnetic order is undecided, since the lowest states are too close to rank with confidence. The spins lie 8.5 Å or more apart and hardly couple, so they would be paramagnetic at all but the lowest temperatures.", "The gap depends on the order: in r²SCAN+U+rVV10 and on the same k-points, another state, with opposed spins and no net moment, has a gap that is 0.08 eV wider."]}, "run_times": {"this_property": ["r²SCAN single point (15 atoms, 25 k-points, spin-polarised): 17 s on 4 vCPUs (Intel Xeon).", "NumPy and SciPy, dipolar sum over the spin density: 21 s on 4 vCPUs (Intel Xeon).", "r²SCAN single point with force-theorem magnetic anisotropy, continued from the converged state, 2 runs (15 atoms, 25 k-points, spin-polarised): 50 s and 2.0 min (200-point k-mesh for the non-self-consistent bands) on 4 vCPUs (Intel Xeon).", "Together these used 14 vCPU-minutes."]}}